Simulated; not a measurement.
{"formula": "GdNiBi", "space_group": "F-43m", "property": "altermagnetism and spin splitting", "method": {"name": "r²SCAN", "program": "dft", "known_error": "Its classing of a given order agreed with a second analysis for all 137 antiferromagnets in our tests, so it is as sure as the calculated order and structure."}, "notes": ["In the calculated order, spins are opposed in half of the Gd–Gd pairs at 4.59 Å and in all at 6.49 Å. The real crystal's pattern can be another.", "The values leave out spin–orbit coupling.", "The remaining notes are on the crystal's structure and ground state.", "Without spin–orbit coupling, the gap in r²SCAN of a compound of Pb, Bi or Po can be far wider than the real one, as it is in PbTe and Bi₂Te₃.", "r²SCAN can choose the wrong magnetic order, or give one to a crystal that really has none."], "values": {"is_altermagnet": false, "largest_spin_moment_within_a_sphere_μB": 7.06}, "structure": {"cell": {"a": 6.491}, "sites": [["Gd", "4a", 0, 0, 0], ["Ni", "4c", 0.25, 0.25, 0.25], ["Bi", "4b", 0.5, 0.5, 0.5]], "relaxed_in": "r²SCAN", "starting_structure": "a calculated one from the Materials Project"}, "ground_state": {"method": "r²SCAN", "program": "dft", "energy_above_hull_meV_per_atom": 4, "magnetic_order": "antiferromagnetic"}, "notes_on_the_results": {"notes": ["It isn't an altermagnet, since a translation takes one spin's atoms to the other's, which makes the two spins' bands the same at every k-point. None of the orders that were searched is one."]}}